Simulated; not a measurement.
{"formula": "CsPuBr2Cl6", "space_group": "P-1", "property": "relaxed structure and formation energy", "method": {"name": "r²SCAN+rVV10", "program": "dft", "known_error": "On compounds of Pa to Cm in our tests, with or without rVV10, it missed over 50 measured formation enthalpies by 0.07 to 0.08 eV per atom and 147 volumes by 2.2% on average."}, "notes": ["A learned potential took the relaxation's first steps, and DFT finished it. No distortion of lower symmetry was looked for, except any that an order of spins or orbitals brings, so the crystal may be unstable against one.", "The values with spin–orbit coupling rest on a further run, with no atom moved and the spins started along c. All the others leave it out. With Pa to Cm we haven't tested the coupling's effect on the formation energy against measurement, and it can differ much between functionals and between programs.", "The hull is built from a list of measured and predicted phases of these elements, in the same method. Most of those were relaxed by a learned potential and then loosely by DFT, which in a few left the potential's cell as it was.", "In our tests the cohesive energies of Th to Cm missed by up to 1 eV per atom.", "The density takes Pu's mass number as 244.", "A label such as Cl1 counts that element's sites, in the structure's order.", "The formation energy is relative to bcc Cs, distorted δ-Pu (not its usual form, antiferromagnetic in r²SCAN+rVV10, unlike the real metal), solid Br₂ and Cl₂ molecules.", "Our list of phases has no other structure of this formula, so none was compared.", "A partly filled 5f shell has several states in r²SCAN, and a calculation can end in one that is up to 0.1 eV per atom above the lowest, with another gap and another ranking of the magnetic orders.", "The moments on plutonium are the spins alone, without the orbital moment, which opposes the spin and is usually as large or larger. The real moments on plutonium, and their order, may be quite different, or they may vanish.", "Plutonium has no stable isotope, so this crystal is radioactive.", "r²SCAN+rVV10 can choose the wrong magnetic order, or give one to a crystal that really has none."], "caution": "Some of these results are doubtful; see the notes after them.", "values": {"formation_energy_eV_per_atom": -1.573, "energy_above_hull_meV_per_atom": 52, "cohesive_energy_eV_per_atom": 3.1, "band_gap_eV": 0.64, "gap_is_direct": true, "least_direct_gap_eV": 0.64, "density_g_per_cm3": 4.0, "volume_Å3_per_atom": 31.08, "magnetic_order": "ferromagnetic", "kind_of_order_is_decided_in_this_method": false, "net_moment_μB_per_formula_unit": 3.0, "formation_energy_with_spin_orbit_eV_per_atom": -1.602, "band_gap_with_spin_orbit_eV": 0.66, "dimensions_of_bonding": 3, "is_polar": false, "nearest_neighbours_Å": {"Br–Br": 2.34, "Pu–Cl": 2.48, "Cs–Cl": 3.58}, "neighbours": {"Cs": "8 Cl at 3.58 to 3.71 Å and 4 Br (2 at 3.65 and 2 at 3.98 Å) [2 more Br at 4.67 Å]", "Pu": "6 Cl (2 at 2.48, 2 at 2.52 and 2 at 2.54 Å) [PuCl₆ octahedron, angles 87 to 93°]", "Br": "1 Br at 2.34 Å and 2 Cs at 3.65 and 3.98 Å", "Cl1": "1 Pu at 2.48 Å and 1 Cs at 3.71 Å", "Cl2": "1 Pu at 2.52 Å and 2 Cs at 3.58 and 3.69 Å", "Cl3": "1 Pu at 2.54 Å and 1 Cs at 3.59 Å"}, "lowest_mixture_of_other_formulas": [{"formula": "Cs2PuCl6", "space_group": "P-3m1", "share_of_atoms": 0.45, "formation_energy_eV_per_atom": -2.354, "structure_is_from": "the Materials Project"}, {"formula": "Br2Cl", "space_group": "P-1", "share_of_atoms": 0.3, "formation_energy_eV_per_atom": -0.093, "structure_is_from": "our own calculations"}, {"formula": "PuCl4", "space_group": "C2/c", "share_of_atoms": 0.25, "formation_energy_eV_per_atom": -2.151, "structure_is_by_analogy": true}], "energy_above_that_mixture_meV_per_atom": 52}, "structure": {"cell": {"a": 6.084, "b": 7.268, "c": 8.201, "alpha": 77.99, "beta": 77.19, "gamma": 62.3}, "sites": [["Cs", "1a", 0, 0, 0], ["Pu", "1f", 0.5, 0, 0.5], ["Br", "2i", 0.144, 0.4457, 0.0943], ["Cl", "2i", 0.0389, 0.2138, 0.5477], ["Cl", "2i", 0.4871, 0.8747, 0.2395], ["Cl", "2i", 0.4549, 0.6883, 0.6851]], "relaxed_in": "r²SCAN+rVV10", "before_relaxation": {"source": "a calculated one from the Alexandria database", "space_group": "P-1", "cell": {"a": 7.285, "b": 7.498, "c": 7.784, "alpha": 82.71, "beta": 83.87, "gamma": 69.17}, "sites": [["Cs", "1a", 0, 0, 0], ["Pu", "1f", 0.5, 0, 0.5], ["Br", "2i", 0.1492, 0.4263, 0.0709], ["Cl", "2i", 0.1464, 0.1957, 0.5668], ["Cl", "2i", 0.3979, 0.8182, 0.3013], ["Cl", "2i", 0.4743, 0.7573, 0.7566]]}}, "notes_on_the_results": {"notes": ["The lowest orders that were compared lie within 1 meV per magnetic atom of each other, so in this method the crystal would order only below about 10 K, if at all, unless other pairs of spins couple more strongly.", "The crystal's relaxation moved far from the starting structure.", "The magnetic order is undecided, since the lowest states are too close to rank with confidence.", "The band gap is direct, at the zone-boundary point k = (0.5, 0.5, 0.5). Both edges of the gap belong to the majority spin. The conduction bands are as low at the zone-boundary point k = (0.5, 0, 0.5), to within 0.01 eV. r²SCAN puts the filled 5f levels of plutonium too high and the empty ones too low, so the real gap may be much wider than r²SCAN's, as it was by 1.5 to 2 eV in our tests of three dioxides. Here k is in the reciprocal axes of the conventional cell.", "Spin–orbit coupling changes the gap by at most a third, and on average narrows the direct gaps by under a third of the least one, so the bands are taken not to be inverted by it."]}, "run_times": {"relaxation_and_ground_state": ["The learned potential PET-OMat, first guess at the structure, which DFT may not use (10 atoms): 10 s on 4 vCPUs (AMD EPYC).", "r²SCAN+rVV10 single point (10 atoms, 24 k-points, spin-polarised): 3.8 min on 4 vCPUs (Intel Xeon).", "r²SCAN+rVV10 single point, 19 runs (spin-polarised): from 12 s (10 atoms, 48 k-points, light settings) to 4.0 min (20 atoms, 24 k-points, light settings) on 16 vCPUs, summing to 26 min.", "r²SCAN+rVV10 relaxation, 2 runs (10 atoms, spin-polarised): 87 s (60 k-points, 2 steps) and 17 min (48 k-points, 23 steps) on 16 vCPUs (Intel Xeon).", "r²SCAN+rVV10 single point with band energies, 4 runs (10 atoms, spin-polarised): from 50 s (48 k-points, bands at 20 k-points) to 1.9 min (120 k-points, bands at 30 k-points) on 16 vCPUs, summing to 5.6 min.", "r²SCAN+rVV10+SOC single point with band energies, 2 runs (10 atoms, 48 k-points): 3.4 min (bands at 20 k-points) and 8.2 min (with a search for the band edges over many further k-points) on 16 vCPUs (Intel Xeon).", "Together these used 17 vCPU-hours."]}}